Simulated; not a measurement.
{"formula": "Gd2O3", "space_group": "P-3m1", "property": "lattice thermal conductivity", "of": {"temperature_K": 600}, "method": {"name": "the phonons' Boltzmann equation with three-phonon, four-phonon and isotope scattering but none by spins, and wave-like tunnelling between branches, on forces from r²SCAN", "program": "The DFT code, phono3py 4.13 and FourPhonon 1.3, with our own scripts for the force constants", "known_error": "In our test of r²SCAN near 300 K on 7 crystals with such strongly damped phonons, it was typically a factor of 1.4 from the measured value, and mostly too low. None of those was a metal or a magnet, or held hydrogen."}, "notes": ["The conductivity is a mean over directions, for the perfect lattice as it is at 0 K, whether or not that survives to this temperature.", "The force constants were fitted to the forces in 68 randomly displaced supercells, with Born charges found by perturbation theory with PBEsol, on the crystal as relaxed in that.", "The strongest bonds set the cubic forces' share, which says little of a loosely held atom.", "The carriers' medians are weighted by the heat that each mode carries, and that of the free path needn't be the product of the other two. These medians follow whichever modes still carry the heat, so more scattering can raise them.", "Branches are counted from the lowest at each wavevector.", "The phonons' mesh has 3,179 wavevectors, and a listed mode's share of the heat is that of all its equivalent wavevectors together. The modes nearest Γ also stand for the longer waves that the mesh misses, so their shares, and those of the lowest frequencies, depend on the mesh. The four-phonon rates are sampled at random, so the lifetime and share of a mode that is scattered mostly that way can be far off.", "Tunnelling between branches is in the conductivity, and is left out of the shares of the heat and of the medians. Tunnelling isn't calculated again for any figure in grains, with one isotope or without four-phonon scattering.", "The grains' walls are taken to scatter every phonon.", "The heat capacity and the diffusivity too are the vibrations' alone.", "Wavevectors q are in the reciprocal axes of the conventional cell.", "The remaining notes are on the crystal's structure and ground state.", "A real form can lie above another if it is made at high pressure or temperature. DFT can also misrank two forms, as r²SCAN puts rutile above anatase, and hcp Co above bcc.", "The gap in r²SCAN is typically 20 to 30% too narrow, by our tests.", "r²SCAN can choose the wrong magnetic order, or give one to a crystal that really has none."], "caution": "Some of these results are doubtful; see the notes after them.", "values": {"conductivity_W_per_m_K": 2.5, "conductivity_by_axis_W_per_m_K": {"a": 2.6, "b": 2.6, "c": 2.5}, "isotopically_pure_conductivity_W_per_m_K": 2.5, "conductivity_in_100_nm_grains_W_per_m_K": 2.2, "lattice_thermal_diffusivity_mm2_per_s": 0.92, "isochoric_heat_capacity_MJ_per_m3_K": 2.78, "heat_carriers": {"median_free_path_nm": 4.4, "median_speed_km_per_s": 3.0, "median_lifetime_ps": 1.8, "percent_of_heat_capacity_that_carries_half_the_heat": 2.1}, "frequency_below_which_heat_is_carried_cm-1": {"50%": 74, "90%": 367}, "percent_of_heat_by_frequency_cm-1": {"0 to 50": 34, "50 to 100": 28, "100 to 150": 13, "150 to 200": 6, "200 to 250": 3, "250 to 300": 3, "300 to 350": 2, "350 to 400": 5, "400 to 450": 3, "over 450": 4}, "percent_of_heat_by_branch": {"1": 18, "2": 25, "3": 21, "4": 5, "5": 7, "6": 5, "7 to 15": 18}, "modes_that_carry_the_most_heat": [{"branch": 3, "at": "q = (1/17, 0, 0)", "equivalent_wavevectors": 6, "frequency_cm-1": 33, "speed_km_per_s": 5.7, "lifetime_ps": 15, "percent_of_heat": 4.8}, {"branch": 2, "at": "q = (0, 1/17, 1/11)", "equivalent_wavevectors": 6, "frequency_cm-1": 28, "speed_km_per_s": 3.4, "lifetime_ps": 36, "percent_of_heat": 3.4}, {"branch": 1, "at": "q = (0, 1/17, 1/11)", "equivalent_wavevectors": 6, "frequency_cm-1": 22, "speed_km_per_s": 3.4, "lifetime_ps": 34, "percent_of_heat": 3.1}, {"branch": 1, "at": "q = (1/17, 0, 0)", "equivalent_wavevectors": 6, "frequency_cm-1": 15, "speed_km_per_s": 3.2, "lifetime_ps": 23, "percent_of_heat": 2.3}, {"branch": 3, "at": "q = (1/17, 0, 1/11)", "equivalent_wavevectors": 6, "frequency_cm-1": 46, "speed_km_per_s": 5.8, "lifetime_ps": 7.5, "percent_of_heat": 2.0}, {"branch": 2, "at": "q = (1/17, 1/17, 1/11)", "equivalent_wavevectors": 12, "frequency_cm-1": 34, "speed_km_per_s": 3.7, "lifetime_ps": 10, "percent_of_heat": 1.9}, {"branch": 3, "at": "q = (0, 0, 1/11)", "equivalent_wavevectors": 2, "frequency_cm-1": 23, "speed_km_per_s": 4.5, "lifetime_ps": 28, "percent_of_heat": 1.6}, {"branch": 2, "at": "q = (1/17, 0, 0)", "equivalent_wavevectors": 6, "frequency_cm-1": 17, "speed_km_per_s": 3.2, "lifetime_ps": 10, "percent_of_heat": 1.1}], "heat_capacity_weighted_anharmonic_linewidth_percent_of_frequency": 7.4, "cubic_forces_at_classical_thermal_displacements_percent_of_harmonic": 22, "four_phonon_percent_of_heat_carrying_phonons_scattering": 21, "tunnelling_percent_of_conductivity": 16}, "structure": {"cell": {"a": 3.726, "c": 5.902}, "sites": [["Gd", "2d", "1/3", "2/3", 0.2481], ["O", "1a", 0, 0, 0], ["O", "2d", "1/3", "2/3", 0.6457]], "relaxed_in": "r²SCAN", "starting_structure": "a calculated one from the Materials Project"}, "ground_state": {"method": "r²SCAN", "program": "dft", "energy_above_hull_meV_per_atom": 30, "magnetic_order": "antiferromagnetic"}, "notes_on_the_results": {"notes": ["The forces are those of the antiferromagnetic state that was calculated, at 0 K. Its spins then have less symmetry than the crystal, so the fit averages the force constants over their domains, and misses the harmonic forces by 1.0%. Heat that the spins carry is left out, and so is their scattering of phonons. That scattering would lower the lattice's part, above all where the spins are disordered. In our test at 300 K, MnF₂, MnO and MnTe, and NiO and Fe₂O₃ with a U, came out at 0.7 to 1.4 times their measured conductivities, but Cr₂O₃ at 3.4 times.", "The conductivity would be 25% higher without four-phonon scattering, and 1% lower in the relaxation-time approximation.", "Our own correction for the longest sound waves, which phono3py's mesh samples poorly, gives 7% of the conductivity.", "At 600 K its phonons are strongly damped. Heat then also shifts their frequencies, which is left out, and can change the value by a third or more.", "A separate calculation of its harmonic spectrum, by frozen waves, found no imaginary mode at its own wavevectors.", "The remaining notes are on the crystal's structure and ground state.", "The crystal lies 30 meV per atom above another structure of this formula, a measured one (COD 4004084) in space group Ia-3."]}, "run_times": {"this_property": ["Drawing of randomly displaced supercells: 1 s on 4 vCPUs (AMD EPYC).", "r²SCAN single point, 26 runs (spin-polarised): from 13 s (30 atoms, 2×2×2 k-mesh) to 4.2 min (50 atoms, 9 k-points) on 4 vCPUs, summing to 25 min.", "r²SCAN single point, 46 runs (spin-polarised): from 10 s (50 atoms, 4 k-points) to 45 s (50 atoms, 2×2×2 k-mesh) on 16 vCPUs, summing to 13 min.", "PBEsol single point, 2 runs (10 atoms, spin-polarised): 5 s (60 k-points) and 13 s (288 k-points) on 4 vCPUs (Intel Xeon 6975P-C).", "PBEsol relaxation (10 atoms, 60 k-points, spin-polarised, 6 steps): 10 s on 4 vCPUs (Intel Xeon 6975P-C).", "PBEsol single point with band energies, 2 runs (10 atoms, 288 k-points, spin-polarised): 11 s (bands at 13 k-points) and 17 s (bands at 112 k-points) on 4 vCPUs.", "PBEsol DFPT permittivity and Born charges with their ground state (10 atoms, 72 k-points, 288-point k-mesh for the field's response in a reduced basis, spin-polarised): 7.2 min on 4 vCPUs (Intel Xeon Platinum 8259CL).", "phono3py and FourPhonon, phonon Boltzmann transport with three-phonon scattering and randomly sampled four-phonon processes, after a fit of force constants to given forces (5 atoms, 3,179 three-phonon q-points): 4.5 min on 16 vCPUs (AMD EPYC).", "Together these used 6.9 vCPU-hours."]}}